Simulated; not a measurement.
{"material": "amorphous Ba₀.₅Ta₀.₅O₁.₂₇N₀.₃₂ on 4H-SiC", "family": "amorphous insulators on GaN and silicon carbide", "design": {"channel": "4H-SiC", "host": "Ba", "guest": "Ta", "share": 0.5, "nitrogen": 0.2}, "what": "one cell of amorphous Ba₀.₅Ta₀.₅O₁.₂₇N₀.₃₂", "formula": "Ba18Ta18N12O45", "method": "Quenched from the melt with the learned potential PET-MAD, which also gave the vibrations, and relaxed with its cell in r²SCAN (our DFT code). The gap with vibrations is from one snapshot, so its difference from the gap at rest is noisy. A gap is at Γ. It passes over one filled level for every 20 anions, and up to as many empty ones that are spread over fewer than ten atoms. The optical permittivity is from r²SCAN in VASP.", "check_against_measurements": {"summary": "Barriers for holes were compared with 18 photoemission values from three groups, mostly of simple oxides on GaN. A change of insulator within one group's values was 0.63 eV off, against 1.03 eV for predicting no change, but among the metal oxides alone it was hardly better than predicting no change. Barriers for electrons failed the same check (1.6 eV off, no better than no change), and oxynitrides, the interface's own dipole and the other properties are unchecked.", "properties": {"barrier for holes": {"bar": "missed, with an error in a change of 0.63 eV, where 0.5 was allowed and predicting no change gives 1.03", "least_change_taken_as_resolved": "0.65 eV"}}, "failed": {"barrier for electrons": "an error in a change of 1.63 eV, against a bar of 0.50 and 1.60 for predicting no change"}}, "known_limit": "Against 12 measured cases on GaN and SiC, ten of this method's conduction edges were within about 0.8 eV, as often high as low. MgO's was about 3 eV too low, and that of an oxide of Al and Ti 1.5 eV too high. So a change in the barrier for electrons between insulators was no better than predicting none.", "caveats": ["By our own rule, a cell is partly crystallised if its cations' strongest Bragg peak is over half a perfect crystal's. Glassy ones have 0.15 to 0.4 of it, and some lie between.", "The hybrid's gaps of these glasses can miss those of real films by about 2 eV either way. Silica's is 9.9 eV against a measured 8.9 (Afanas'ev and Stesmans, 2000), and MgO's barriers on GaN are 2.3 eV for holes and 0.1 for electrons, against a measured 1.2 and 2.8 (Supardan and colleagues, 2019)."], "quench_ps": 13.8, "partly_crystallised": false, "density_g_cm3": 6.148, "optical_permittivity_zz": 3.527, "gap_ev": {"r2scan": 3.382, "hse06": 4.272, "dielectric_dependent_pbe0": 5.267, "dielectric_dependent_pbe0_with_vibrations": 5.048}, "cations": {"Ba": {"anions_around": 6.0, "median_bond_angstrom": 2.756}, "Ta": {"anions_around": 4.667, "median_bond_angstrom": 1.911}}, "largest_force_left_ev_angstrom": 0.051, "structure_from_learned_potential": {"lattice_angstrom": [[12.226, 0.0, 0.0], [0.0, 12.226, 0.0], [0.0, 0.0, 12.226]], "sites_fractional": [["O", 0.5923, 0.1398, 0.8722], ["O", 0.5647, 0.7595, 0.0695], ["Ta", 0.0346, 0.4919, 0.5732], ["Ba", 0.4952, 0.9993, 0.6939], ["O", 0.0721, 0.0037, 0.6231], ["Ba", 0.3139, 0.6728, 0.5272], ["Ta", 0.4472, 0.802, 0.9798], ["Ba", 0.2217, 0.9543, 0.8935], ["N", 0.8121, 0.043, 0.3062], ["O", 0.8282, 0.1334, 0.9732], ["O", 0.1221, 0.6136, 0.5948], ["N", 0.9246, 0.5294, 0.4677], ["O", 0.113, 0.3714, 0.5273], ["Ba", 0.7191, 0.8416, 0.201], ["Ta", 0.4414, 0.907, 0.3769], ["O", 0.1628, 0.5865, 0.2211], ["N", 0.5019, 0.7522, 0.6199], ["O", 0.6336, 0.1215, 0.5623], ["O", 0.284, 0.993, 0.7039], ["Ba", 0.8534, 0.3615, 0.9725], ["Ba", 0.5359, 0.3414, 0.812], ["O", 0.3314, 0.6626, 0.7654], ["O", 0.0031, 0.2221, 0.8768], ["Ta", 0.734, 0.2326, 0.5703], ["O", 0.4872, 0.629, 0.9206], ["O", 0.151, 0.1238, 0.0204], ["O", 0.7213, 0.3038, 0.4361], ["Ta", 0.3076, 0.3581, 0.9571], ["O", 0.9647, 0.4513, 0.7007], ["O", 0.2207, 0.1413, 0.5169], ["Ba", 0.8803, 0.3681, 0.2987], ["O", 0.7132, 0.8744, 0.6432], ["O", 0.9259, 0.9075, 0.1384], ["N", 0.6554, 0.6902, 0.8169], ["O", 0.0116, 0.9757, 0.9126], ["Ta", 0.94, 0.0315, 0.2281], ["Ta", 0.1323, 0.2307, 0.1459], ["O", 0.5833, 0.5429, 0.1155], ["O", 0.0382, 0.993, 0.3372], ["O", 0.52, 0.3512, 0.2654], ["Ta", 0.2398, 0.6457, 0.9004], ["Ta", 0.9919, 0.111, 0.9749], ["N", 0.1785, 0.355, 0.0503], ["O", 0.4002, 0.9418, 0.0119], ["Ta", 0.1024, 0.4868, 0.1256], ["Ba", 0.0668, 0.2137, 0.6692], ["Ta", 0.2198, 0.9972, 0.5649], ["O", 0.9521, 0.4838, 0.1205], ["O", 0.6976, 0.3147, 0.1154], ["Ta", 0.4914, 0.6638, 0.7576], ["Ba", 0.0516, 0.7944, 0.672], ["Ta", 0.6888, 0.0652, 0.9618], ["O", 0.6291, 0.0513, 0.0992], ["Ba", 0.4118, 0.1156, 0.1055], ["Ba", 0.8875, 0.9794, 0.4949], ["Ba", 0.266, 0.3214, 0.3958], ["O", 0.2978, 0.4904, 0.8858], ["N", 0.9805, 0.1684, 0.141], ["Ta", 0.8183, 0.629, 0.411], ["O", 0.1788, 0.854, 0.5051], ["Ba", 0.5696, 0.4726, 0.4482], ["Ta", 0.6289, 0.7812, 0.5396], ["O", 0.8788, 0.7651, 0.7917], ["Ta", 0.7379, 0.8185, 0.7919], ["Ba", 0.9648, 0.7569, 0.9912], ["Ba", 0.6335, 0.1477, 0.3034], ["Ba", 0.1277, 0.8048, 0.3116], ["N", 0.4484, 0.3462, 0.0319], ["O", 0.7702, 0.6832, 0.0262], ["N", 0.3084, 0.7287, 0.0088], ["O", 0.094, 0.3574, 0.241], ["Ba", 0.7672, 0.5329, 0.707], ["O", 0.3799, 0.5159, 0.4058], ["N", 0.5904, 0.8471, 0.404], ["Ta", 0.5668, 0.3898, 0.1285], ["N", 0.7119, 0.9244, 0.9006], ["N", 0.7078, 0.6461, 0.523], ["O", 0.2448, 0.181, 0.2291], ["O", 0.698, 0.3337, 0.6791], ["Ba", 0.3838, 0.6199, 0.2197], ["O", 0.5262, 0.5289, 0.6968], ["O", 0.8733, 0.1746, 0.5821], ["O", 0.6848, 0.4818, 0.9194], ["O", 0.4724, 0.8288, 0.8311], ["O", 0.8717, 0.7646, 0.365], ["O", 0.1368, 0.7487, 0.8517], ["O", 0.3792, 0.9641, 0.5078], ["Ta", 0.6423, 0.6192, 0.9787], ["O", 0.7478, 0.5462, 0.3078], ["O", 0.4615, 0.0245, 0.2817], ["N", 0.3485, 0.799, 0.3241], ["O", 0.1248, 0.5758, 0.9944], ["O", 0.3195, 0.2517, 0.8547]]}, "structure_after_r2scan": {"lattice_angstrom": [[12.585, -0.205, 0.013], [-0.205, 11.968, -0.242], [0.013, -0.242, 11.874]], "sites_fractional": [["O", 0.6083, 0.1326, 0.8725], ["O", 0.5493, 0.7554, 0.0663], ["Ta", 0.035, 0.5012, 0.5745], ["Ba", 0.5219, 0.001, 0.7032], ["O", 0.1215, 0.019, 0.6889], ["Ba", 0.3023, 0.6883, 0.5212], ["Ta", 0.4565, 0.8069, 0.9553], ["Ba", 0.2164, 0.9581, 0.891], ["N", 0.8019, 0.0261, 0.3022], ["O", 0.8211, 0.1127, 0.9882], ["O", 0.1126, 0.6336, 0.5881], ["N", 0.9191, 0.5218, 0.4705], ["O", 0.1215, 0.3841, 0.5353], ["Ba", 0.7149, 0.8248, 0.1944], ["Ta", 0.4427, 0.9151, 0.377], ["O", 0.1434, 0.598, 0.2203], ["N", 0.5082, 0.6961, 0.59], ["O", 0.6737, 0.1192, 0.5651], ["O", 0.3281, 0.9946, 0.7264], ["Ba", 0.8262, 0.3443, 0.9432], ["Ba", 0.5295, 0.3172, 0.8075], ["O", 0.3362, 0.6507, 0.7467], ["O", 0.9779, 0.2112, 0.8712], ["Ta", 0.7583, 0.2466, 0.5874], ["O", 0.4759, 0.6202, 0.913], ["O", 0.1352, 0.1288, 0.0081], ["O", 0.7257, 0.3343, 0.4662], ["Ta", 0.3044, 0.3562, 0.9511], ["O", 0.9677, 0.4699, 0.7084], ["O", 0.2468, 0.1505, 0.5415], ["Ba", 0.873, 0.3885, 0.2756], ["O", 0.6906, 0.8613, 0.6496], ["O", 0.939, 0.8842, 0.1564], ["N", 0.6478, 0.6488, 0.8117], ["O", 0.9981, 0.9584, 0.9133], ["Ta", 0.9346, 0.0235, 0.2358], ["Ta", 0.1226, 0.2318, 0.1448], ["O", 0.5676, 0.5463, 0.1386], ["O", 0.0202, 0.0103, 0.3593], ["O", 0.5172, 0.3399, 0.2579], ["Ta", 0.2392, 0.6497, 0.8821], ["Ta", 0.9803, 0.1007, 0.9729], ["N", 0.1822, 0.3582, 0.0512], ["O", 0.4304, 0.957, 0.9718], ["Ta", 0.0965, 0.4903, 0.115], ["Ba", 0.097, 0.2344, 0.6925], ["Ta", 0.2459, 0.0069, 0.5957], ["O", 0.952, 0.4765, 0.0869], ["O", 0.6975, 0.3177, 0.1261], ["Ta", 0.4906, 0.6316, 0.7403], ["Ba", 0.032, 0.8184, 0.6668], ["Ta", 0.6815, 0.0516, 0.9749], ["O", 0.6159, 0.0518, 0.1128], ["Ba", 0.4069, 0.1148, 0.1187], ["Ba", 0.859, 0.9914, 0.5053], ["Ba", 0.2637, 0.3254, 0.3984], ["O", 0.2935, 0.4896, 0.881], ["N", 0.9765, 0.1586, 0.144], ["Ta", 0.8569, 0.6538, 0.4164], ["O", 0.1844, 0.8751, 0.5214], ["Ba", 0.5457, 0.4846, 0.445], ["Ta", 0.6247, 0.7696, 0.5245], ["O", 0.8522, 0.7558, 0.7817], ["Ta", 0.7125, 0.7958, 0.7975], ["Ba", 0.9553, 0.7392, 0.9841], ["Ba", 0.6417, 0.1584, 0.3115], ["Ba", 0.1178, 0.822, 0.3225], ["N", 0.4424, 0.3348, 0.0243], ["O", 0.7516, 0.6722, 0.0165], ["N", 0.3111, 0.7536, 0.98], ["O", 0.0791, 0.364, 0.2356], ["Ba", 0.7744, 0.5304, 0.6755], ["O", 0.366, 0.5222, 0.391], ["N", 0.5841, 0.8461, 0.3956], ["Ta", 0.5649, 0.3871, 0.1191], ["N", 0.697, 0.9017, 0.9196], ["N", 0.7169, 0.6504, 0.4856], ["O", 0.2284, 0.1786, 0.2289], ["O", 0.7283, 0.3244, 0.7242], ["Ba", 0.3661, 0.6298, 0.2014], ["O", 0.5158, 0.488, 0.6825], ["O", 0.8953, 0.1986, 0.5804], ["O", 0.6392, 0.4512, 0.9539], ["O", 0.5079, 0.808, 0.8032], ["O", 0.9325, 0.7864, 0.4574], ["O", 0.1357, 0.7426, 0.8309], ["O", 0.3929, 0.9555, 0.5221], ["Ta", 0.6199, 0.6074, 0.9829], ["O", 0.8386, 0.6319, 0.2657], ["O", 0.4616, 0.0495, 0.3031], ["N", 0.3416, 0.8157, 0.3132], ["O", 0.1343, 0.5827, 0.9884], ["O", 0.2968, 0.2494, 0.8388]]}, "run_times": ["r²SCAN and HSE06 on the channel's crystal in our DFT code (8 atoms): 8 s on 16 vCPUs (Intel Xeon).", "melt, quench and vibrations of the glass with PET-MAD, 6 runs (93 atoms): 773 to 3,819 s each on 4 vCPUs (AMD EPYC, Intel Xeon).", "r²SCAN relaxation of the glass in our DFT code, 6 runs (93 atoms): 289 to 1,192 s each on 16 vCPUs (Intel Xeon).", "levels of the glass in our DFT code, once with HSE06 and twice with dielectric-dependent PBE0, 6 runs (93 atoms): 392 to 737 s each on 16 vCPUs (Intel Xeon).", "melt and quench of the insulator on the channel with PET-MAD, 10 runs (267 atoms): 1,171 to 1,638 s each on 16 vCPUs (AMD EPYC).", "r²SCAN relaxation of the stack in our DFT code, 10 runs (363 atoms): 217 to 881 s each on 16 vCPUs (Intel Xeon)."]}